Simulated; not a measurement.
{"formula": "Y2PdSn4", "space_group": "Amm2", "property": "optical response and colour of a metal", "method": {"name": "r²SCAN", "program": "dft", "known_error": "In our tests on 21 metals, its reflectance near 633 nm missed the measured one by 4 percentage points in the median, but by 19 to 28 in copper, TiN and AuAl₂, and in an earlier test by 38 in VN."}, "notes": ["The spectrum is that of independent particles, without local fields or spin–orbit coupling. The free electrons' damping isn't calculated, but taken as 0.1 eV. The transitions between bands are smeared by 0.1 eV, and their lifetimes, which would smooth peaks and dips, are left out.", "A reflectance is a flat surface's at normal incidence, and the colour is that of its mirror reflection in daylight. They and ε are means over polarisations. The film is free-standing and has that mean ε, and the sunlight is AM1.5G. The sphere is far smaller than the wavelength, and a value for a range is a mean over photon energy.", "The lowest plasmon is taken as the first energy at which ε₁ rises through zero with an ε₂ under 2, or under 5 if that zero is sharp. The strongest peak of energy loss can lie far higher. Over 8 eV ε₁ often grazes zero, so the plasmon can be many eV wide, and another zero could have counted. Its energy hasn't been tested against measurement."], "structure": {"cell": {"a": 4.365, "b": 4.339, "c": 18.478}, "sites": [["Y", "2a", 0, 0, 0], ["Y", "2b", 0.5, 0, 0.2144], ["Pd", "2a", 0, 0, 0.7837], ["Sn", "2a", 0, 0, 0.3701], ["Sn", "2a", 0, 0, 0.6452], ["Sn", "2b", 0.5, 0, 0.545], ["Sn", "2b", 0.5, 0, 0.868]], "relaxed_in": "r²SCAN", "starting_structure": "a guess, made by putting other elements into another crystal's structure, and relaxing or resizing it with learned potentials"}, "values": {"unscreened_plasma_energy_of_free_electrons_eV": 3.79, "least_unscreened_plasma_energy_over_polarisations_eV": 2.51, "polarisation_of_plasmon_and_onset": "along a", "lowest_plasmon_eV": 13.33, "interband_onset_eV": null, "reflectance_percent": {"450 nm": 51, "550 nm": 56, "633 nm": 55, "650 nm": 56}, "permittivity_at_633_nm": {"ε1": 1.4, "ε2": 23}, "interband_ε2": {"0.5 eV": 59, "0.75 eV": 30, "1 eV": 24, "1.25 eV": 24, "1.5 eV": 25, "2 eV": 23, "3 eV": 15, "5 eV": 8.1}, "colour_CIELAB": {"L*": 79, "a*": -1, "b*": 4, "C*": 4}, "sunlight_absorbed_by_an_opaque_piece_percent": 44, "daylight_through_a_10_nm_film_percent": 21, "width_of_hyperbolic_range_eV": 0.0, "absorption_of_a_small_sphere_in_water_um2_per_um3": {"400 to 700 nm": 14, "700 to 1350 nm": 4.9}, "mean_interband_ε2_from_800_to_2500_nm": 30}, "ground_state": {"method": "r²SCAN", "program": "dft", "energy_above_hull_meV_per_atom": 54, "magnetic_order": "none"}, "notes_on_the_results": {"notes": ["The free electrons' plasma energy is 3.79 eV (4.3 along a, 4.3 along b and 2.5 along c). The plasmon is given for light polarised along a, where the crystal conducts best. That polarisation's ε₁ first rises through zero at 0.95 eV, but with an ε₂ of 29 that is too damped to count as a plasmon. The lowest zero that is sharp, or has little loss, is the plasmon at 13.33 eV.", "Up to 8 eV, the mean ε₂ of the transitions between bands has a local peak of 59 at 0.5 eV. For light polarised along a, the ε₂ of the transitions between bands is already over 1 at 0.3 eV, the lowest energy that is looked at, so no onset is given. A clear window, in which it stays under 1 just above the plasmon, is looked for only where the plasmon lies under 5 eV.", "At 633 nm, by axis, ε is 0.09 + 24i along a, −1.8 + 23i along b and 6.0 + 22i along c. Depending on the polarisation, it reflects 57% along a, 58% along b and 52% along c, a contrast of 6 points.", "The absorption of a small sphere of it in water has no strong, clear peak between 0.5 and 5 eV, but rises to 65 μm² per μm³ by 5 eV. The sphere's plasmon needs ε₁ near −3.5 and a small ε₂.", "From 1.77 eV to 3.01 eV, ε₁ is negative for one polarisation and positive for another, and that is the widest of several such stretches. But to count as hyperbolic it has to be larger in size than ε₂ in both, and no such range is 0.05 eV wide. Within that stretch it comes nearest at 2.21 eV, where ε is −1.6 + 25i along a, −3.9 + 20i along b and 4.1 + 21i along c."]}, "run_times": {"this_property": ["r²SCAN single point with independent-particle optics (7 atoms, 360 k-points, 180-point k-mesh for the optics, 113 bands, k·p interpolation between the k-points): 96 s on 4 vCPUs (AMD EPYC)."]}}